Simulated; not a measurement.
{"property": "capture of carriers at a defect's level", "host": "wurtzite ZnO", "formula": "ZnO", "space_group": "P6_3mc", "defect": "an interstitial N", "symbol": "N_i", "level": "(+3/+2)", "series": ["Capture at the levels of N_i in wurtzite ZnO", "Capture at the (+3/+2) level of N_i in wurtzite ZnO, alone and with a neighbouring defect", "Capture at the (+3/+2) level of interstitials in wurtzite ZnO", "Capture at the (+3/+2) level of interstitial N, in several hosts"], "method": "Every value is calculated by DFT, and not measured, in our plane-wave PAW DFT code. Each is under its method's name: the screened hybrid HSE06; DD-r²SCAN, which is r²SCAN with a share of 1/ε∞ = 0.229 of unscreened exact exchange; the middle-range hybrid HISS; or plain r²SCAN, whose gap is too narrow. The cell has 140 sites, on r²SCAN's lattice, with one mean-value k-point and smooth cutoffs centred on 510 eV (HSE06 and HISS) and 540 eV (DD-r²SCAN and r²SCAN). Each charge's start came from a search of many sites, shapes and spins in r²SCAN and HSE06. HSE06 relaxed those starts. To find two states that a downhill path joins, one charge's structure is then given the other charge and relaxed. Each method relaxed both states at those spins, and followed each along the line through the minima, with closed shells kept unpolarised. Lower electronic states were searched for at both minima's structures, and not at the other points. The points take a looser SCF tolerance than the default, which moved a test's energy by under 0.2 meV. Where the carrier leaves its orbital on the defect, the difference of the two curves is extended as a straight line. Levels have Kumagai and Oba's correction (Phys. Rev. B 89, 195205), and count from that method's own band edges. The ions beyond the cell are added, as a second vibration that a point charge displaces, to the relaxation energies, Huang–Rhys factors, light, barriers and cross-sections. Cross-sections follow Alkauskas, Yan and Van de Walle (Phys. Rev. B 90, 075202), on each method's anharmonic curves. All take HSE06's electron–phonon coupling with the bands within 26 meV of the edge, uncorrected for the cell's charge, and a point charge's Sommerfeld factor at HSE06's harmonic mean mass. That analysis is by our own code. There is no spin–orbit coupling, dispersion term, vibrational entropy or narrowing of the gap by vibrations.", "lab_check": {"result": "This kind missed most of the marks that were set before it was compared with measurements. Only its levels passed. The figures are HSE06's, mostly for Si, Ge and GaN, and no gate oxide or silicon nitride was checked.", "levels": "Passed in HSE06 and DD-r²SCAN, and missed in the other two. 55 of 57 were found, and missed by 0.13 eV on average (10% of the gap), and by up to 0.67. DD-r²SCAN's missed by 0.13, HISS's by 0.18 and r²SCAN's by 0.28. Differences within a host missed by 0.14 eV, which is 90% of their mean size, though those over 0.2 eV had the right sign in 93% of pairs. The only three in oxides (Ga₂O₃ and ZnO) were all about 0.4 eV too shallow (34 to 71% of their depth). HSE06's gaps of GaN and AlN are 8% too narrow, and the other hybrids' 5 to 16% too wide. Oxides' gaps may be further off.", "relaxation_energies": "Missed. 20 were too large by 0.17 eV on average (53% of the measured mean), as an offset and not a factor, and the other hybrids' were larger still. In GaN about 0.07 eV of that comes from how the measured ones are defined. Changes within a host were good to 28%, and those over 0.1 eV had the right sign in 96% of pairs. Ten phonon energies were 37% too low, largely as they leave out the ions beyond the cell.", "light": "Missed. All 16 energies were too low, by 0.45 eV on average (17%; DD-r²SCAN's missed by 12% and HISS's by 11%) and by up to 1.3 in ZnO, though changes over 0.2 eV within a host all had the right sign. Ten widths in GaN were within 11% on average, but their order was unreliable.", "cross_sections": "Missed badly. 30 of 44 got a value. The 16 that release under three times their relaxation energy were off by a median factor of 10, and by up to 10⁵. The other 14 were off by a median factor of about 6,000, and by up to 10¹⁰ or more, nearly all too low, as were all 7 at attractive centres.", "barriers": "Missed. The cross-sections' own had a value for only 11, which missed by 0.02 eV on average, or as much as their size. Of the 16 classical barriers on the curves, 8 were under 0.1 eV, and the rest were 0.12 to 2.3 eV. So a high barrier or a small cross-section here doesn't show that the real capture is slow."}, "known_error": "A random sample, of 69 levels of 25 defects, was repeated in HSE06 in a cell about twice as large, at one k-point. In gaps over 2 eV the levels moved by 0.3% of the gap on average, the relaxation energies by 1.5% of their mean and the barriers by 5% of theirs. In narrower gaps those were 1.3%, 7% and 27%, the last mostly in a few cases. Cross-sections typically moved under twofold, but at worst by over 10⁵ (in Ge). By the later, fuller set of those repeats, about one in nine distances between the minima, and one in seven Huang–Rhys factors, moved by 10% or more. Searching 26 crossings in all coordinates changed their barriers by about 20% of their mean, and lowered 5 by over 0.1 eV. In a small cell, VASP's HSE06 repeated 172 sums of the two relaxation energies to 0.3% of their mean in the wider gaps, and to 0.5% in the narrower. In one more it ended in another electronic state, and was 55% higher. A barrier that rests on an extended curve is rough. Searching 47 defects again, with three times the random moves, found a state that was over 0.1 eV lower at 5 of their 154 stable charges (3%), all in oxides.", "definitions": "Q is the mass-weighted distance along the straight line from the higher charge's minimum (x = 0) to the lower's (x = 1). A charge's relaxation energy is its energy at the other's structure above its own minimum. Its phonon energy is from the cell's curvature along Q about that minimum, and its Huang–Rhys factor counts the phonons in its relaxation. A barrier on the curves is the least classical energy at which the two states meet, with the carrier at its band's edge. Tunnelling or a crossing off the line can make a real activation energy far lower, and a repulsive centre's field adds to it. Marcus's is (released − λ)²/4λ, for the mean relaxation energy λ, where the two are within twofold. A capture is inverted if it releases more than the final charge's relaxation energy. Light's energies are vertical ones, between the level and that band's edge. They're given where they lie in the gap and both charges keep the carrier on the defect, and don't show that it glows. A width is at half height, for a Gaussian. It takes one vibration along the line for all those in the cell, and so is narrower than they would give wherever soft and stiff ones both take part. A cross-section is for direct capture by many phonons alone, into one final structure, and is the coefficient over √(3kT/m), with the density-of-states mass. It leaves out capture through excited or hydrogen-like states, other vibrations, Auger capture and light, so a real one can be far larger. The carrier is taken to be in its band, though many oxides trap holes by themselves. A host's atom between the sites, with an empty site beside it, has sometimes just swung aside by about 1 Å, with its bonds whole. A small v is a vacancy.", "notes_with_values_in_HSE06_unless_they_name_another_method": ["Some of these results are doubtful; see the notes after them."], "band_gap_eV": {"HSE06": 2.54, "DD-r²SCAN": 3.35, "HISS": 3.46, "r²SCAN": 1.26}, "level_above_valence_band_eV": {"HSE06": 0.71, "DD-r²SCAN": 0.98, "HISS": 1.06, "r²SCAN": -0.19}, "distance_between_the_minima_u½Å": {"HSE06": 4.52, "DD-r²SCAN": 4.7, "HISS": 4.7, "r²SCAN": 4.41}, "longest_move_of_an_atom_Å": {"HSE06": 0.27, "DD-r²SCAN": 0.3, "HISS": 0.32, "r²SCAN": 0.24}, "part_of_each_relaxation_energy_from_ions_beyond_the_cell_eV": 0.21, "states": [{"charge": 3, "net_spin_μB": 0, "structure_in_HSE06": "One O lies between the sites, with 1 N at 1.25 Å, 3 Zn at 2.07 to 2.59 Å and 1 O at 2.11 Å. One N lies between the sites, with 2 O at 1.23 to 1.25 Å and 1 Zn at 2.09 Å. One Zn lies between the sites, with 5 O at 1.87 to 2.43 Å and 2 Zn at 2.67 Å. A 4-fold site of O is empty, 1.00 Å from the O, 2.23 Å from the N and 2.36 Å from the Zn. A 4-fold site of Zn is empty, 1.30 Å from the O, 1.61 Å from the N and 1.03 Å from the Zn. The two empty sites are 1.97 Å apart. Of the host's other atoms, these have drawn apart: Zn–O from 1.97 to 3.03 Å.", "relaxation_energy_eV": {"HSE06": 1.43, "DD-r²SCAN": 1.51, "HISS": 1.61, "r²SCAN": 0.99}, "phonon_energy_meV": {"HSE06": 24, "DD-r²SCAN": 24, "HISS": 25, "r²SCAN": 22}, "Huang_Rhys_factor": {"HSE06": 54.0, "DD-r²SCAN": 57.0, "HISS": 60.0, "r²SCAN": 39.0}}, {"charge": 2, "net_spin_μB": 1, "structure_in_HSE06": "One N lies between the sites, with 2 O at 1.32 to 1.36 Å and 1 Zn at 1.97 Å. Of the host's other atoms, these have drawn apart: Zn–O from 1.97 to 3.03 Å and O–Zn from 1.98 to 3.35 Å.", "relaxation_is_a_rough_one_from_an_extended_curve_in": "r²SCAN", "relaxation_energy_eV": {"HSE06": 1.51, "DD-r²SCAN": 1.62, "HISS": 1.68, "r²SCAN": 1.27}, "phonon_energy_meV": {"HSE06": 24, "DD-r²SCAN": 24, "HISS": 24, "r²SCAN": 23}, "Huang_Rhys_factor": {"HSE06": 57.0, "DD-r²SCAN": 62.0, "HISS": 63.0, "r²SCAN": 49.0}}], "electron_capture": {"reaction": "N_i(+3) + e⁻ → N_i(+2)", "centre": "attractive", "energy_released_eV": {"HSE06": 1.83, "DD-r²SCAN": 2.37, "HISS": 2.4, "r²SCAN": 1.45}, "barrier_rests_on_an_extended_curve_in": "HSE06, DD-r²SCAN, HISS and r²SCAN", "barrier_on_the_curves_eV": {"HSE06": 0.01, "HISS": 0.09, "r²SCAN": 0.01}, "Marcus's_barrier_eV": {"HSE06": 0.02, "DD-r²SCAN": 0.1, "HISS": 0.09, "r²SCAN": 0.02}, "emitted_light_eV": {"HSE06": 0.32, "DD-r²SCAN": 0.75, "HISS": 0.72}, "its_width_at_0_K_eV": {"DD-r²SCAN": 0.49, "HISS": 0.51}, "doubts_on_the_cross_section": "The coupling along the line is very weak, as it is where symmetry forbids it, so other vibrations, or a band just past the edge, may carry the capture. An attractive centre often captures much faster through its hydrogen-like states.", "direct_multiphonon_cross_section_at_300_K_cm²": {"HSE06": 1.1e-16, "DD-r²SCAN": 9.1e-18, "HISS": 1.3e-17, "r²SCAN": 1.5e-16}, "its_range_among_the_hybrids_in_decades": 1.1, "in_HSE06": {"coupling_eV_per_u½Å": 0.0006, "coupling_taken_at": "N_i(+2)", "Sommerfeld_factor_at_300_K": 27.0, "coefficient_at_300_K_cm³_per_s": 2.6e-09, "cross_section_cm²": {"150 K": 2e-16, "450 K": 7.2e-17}, "its_activation_energy_near_300_K_eV": -0.02}}, "hole_capture": {"reaction": "N_i(+2) + h⁺ → N_i(+3)", "centre": "repulsive", "energy_released_eV": {"HSE06": 0.71, "DD-r²SCAN": 0.98, "HISS": 1.06, "r²SCAN": -0.19}, "barrier_on_the_curves_eV": {"DD-r²SCAN": 0.05, "HISS": 0.05}, "Marcus's_barrier_eV": {"HSE06": 0.1, "DD-r²SCAN": 0.05, "HISS": 0.05, "r²SCAN": 0.38}, "absorbed_light_that_frees_the_carrier_eV": {"HSE06": 2.22, "DD-r²SCAN": 2.6, "HISS": 2.74}, "doubts_on_the_cross_section": "In DD-r²SCAN and HISS the curves cross close to the minimum at which the coupling was taken, where a coupling that is linear in the move vanishes, so the cross-section may be off tenfold or more, mostly by being too small. A point charge overstates the repulsion of so heavy or weakly screened a carrier.", "direct_multiphonon_cross_section_at_300_K_cm²": {"HSE06": 2.1e-21, "DD-r²SCAN": 6.5e-21, "HISS": 6.3e-21, "r²SCAN": "under 1e-24"}, "its_range_among_the_hybrids_in_decades": 0.5, "in_HSE06": {"coupling_eV_per_u½Å": 0.059, "coupling_taken_at": "N_i(+2)", "Sommerfeld_factor_at_300_K": 7.1e-06, "coefficient_at_300_K_cm³_per_s": 1.9e-14, "cross_section_cm²": {"150 K": 6e-24, "450 K": 2.9e-20}, "its_activation_energy_near_300_K_eV": 0.19}}, "agreement_between_methods": {"the_level_lies": {"in the gap's lower half": "HSE06, DD-r²SCAN and HISS", "outside the gap": "r²SCAN"}, "the_lower_barrier_on_the_curves_is": {"the electron's": "HSE06 and r²SCAN", "neither, within 0.05 eV or both too high": "DD-r²SCAN and HISS"}, "the_electron's_capture_is": {"inverted": "HSE06, DD-r²SCAN, HISS and r²SCAN"}, "the_hole's_capture_is": {"not inverted": "HSE06, DD-r²SCAN, HISS and r²SCAN"}, "range_of_λ_among_the_hybrids_as_percent_of_its_mean": 11}, "atoms_in_HSE06": {"orbital_that_takes_the_carrier": "By Löwdin's projections at x = 0.5 and one k-point, which can make like atoms differ, it has 49% on N1 (mostly p), 21% on O2 (mostly p) and 18% on O1 (mostly p), and 1% on the half of the atoms that is furthest from the defect.", "bonds_and_near_distances_that_change_most_Å_from_+3_to_+2": ["O5–Zn1 2.178 → 2.517", "Zn4–O1 2.589 → 2.292", "O1–Zn3 2.588 → 2.294", "O2–Zn1 2.426 → 2.200", "Zn7–O2 2.373 → 2.152", "O2–Zn6 2.370 → 2.152"], "columns": "atom | place at x = 0, in Å from the defect's middle | move to x = 1, in Å | moments at x = 0 and 1, in μB | Bader charges likewise", "nearest_atoms": ["O1 | 0.00 -0.58 0.19 | 0.00 -0.12 0.00 | 0.00 0.15 | -0.68 -0.83", "N1 | 0.00 -0.15 1.36 | 0.00 -0.09 0.10 | 0.00 0.58 | 0.53 0.18", "Zn1 | 0.00 1.18 -0.92 | 0.00 -0.02 0.27 | 0.00 0.01 | 1.30 1.31", "O2 | 0.00 1.07 1.50 | 0.00 0.01 0.04 | 0.00 0.17 | -0.64 -0.80", "O3 | -1.77 1.77 -0.80 | 0.01 0.00 0.01 | 0.00 0.00 | -1.29 -1.29", "O4 | 1.77 1.77 -0.80 | -0.01 0.00 0.01 | 0.00 0.00 | -1.29 -1.29", "Zn2 | 0.00 -1.67 2.80 | 0.00 0.00 0.03 | 0.00 0.02 | 1.30 1.30", "O5 | 0.00 0.78 -3.06 | 0.00 -0.01 -0.08 | 0.00 0.00 | -1.31 -1.31", "Zn3 | -1.93 -2.30 0.14 | 0.17 0.14 0.01 | 0.00 0.01 | 1.29 1.31", "Zn4 | 1.93 -2.30 0.14 | -0.17 0.14 0.01 | 0.00 0.01 | 1.29 1.31", "Zn5 | 0.00 -1.15 -3.17 | 0.00 0.01 0.03 | 0.00 0.00 | 1.28 1.27", "Zn6 | 1.89 1.84 2.72 | -0.15 -0.08 -0.10 | 0.00 0.01 | 1.30 1.31", "Zn7 | -1.89 1.84 2.72 | 0.15 -0.08 -0.11 | 0.00 0.01 | 1.30 1.32"]}, "curves_in_HSE06": {"columns": "x | Q in u½Å | the cell's energy in eV above its own minimum, of N_i(+3) | of N_i(+2). Brackets mark a point that the curve leaves out, as one charge's electrons are changing their state there or before it, and a dash one that wasn't obtained.", "points": ["-1.22 | -5.52 | 2.639 | –", "-0.93 | -4.20 | 1.428 | –", "-0.63 | -2.86 | 0.622 | –", "-0.33 | -1.47 | 0.155 | (1.749)", "0.00 | 0.00 | 0.000 | (1.301)", "0.25 | 1.13 | 0.084 | 0.757", "0.50 | 2.26 | 0.326 | 0.341", "0.75 | 3.39 | 0.710 | 0.087", "1.00 | 4.52 | 1.218 | 0.000", "1.32 | 5.96 | 1.993 | 0.149", "1.64 | 7.39 | (2.831) | 0.617", "1.94 | 8.77 | (3.737) | 1.422", "2.25 | 10.15 | – | 2.630"]}, "host_crystal": {"primitive_cell_Å": ["3.2354 0.0000 0.0000", "-1.6177 2.8020 0.0000", "0.0000 0.0000 5.2115"], "supercell_matrix": [[2, 4, -1], [1, -3, -1], [-4, -3, -1]], "nearest_image_Å": 12.4, "means_over_directions_in_r²SCAN": {"optical_permittivity": 4.36, "static_permittivity": 9.08, "mean_longitudinal_optical_phonon_meV": 70}, "masses_of_one_band_and_valley_in_HSE06": {"electron": {"density_of_states": 0.25, "harmonic_mean": 0.25}, "hole": {"density_of_states": 1.7, "harmonic_mean": 0.7}}}, "notes_on_the_results": {"notes_with_values_in_HSE06_unless_they_name_another_method": ["The search for starts, in HSE06 or r²SCAN, met a state well under its own lowest N_i(+3), at this charge or another, in which the host had rearranged further or another defect had formed. That state wasn't taken as a start.", "At the other charge's structure N_i(+3) has a lower electronic state than the one whose values are given: by 0.16 eV in r²SCAN (net spin 0 μB).", "N_i(+2) is never the lowest charge (a negative U), by at least 0.24 eV: +3 and +1 are equal at 0.47 eV from the valence band's edge.", "In HSE06 the carrier changes its orbital on the defect between the minima. The curves keep to one orbital, so barriers beyond that change are less sure.", "In r²SCAN the level lies outside the gap, so one of the two charges would give up its carrier to a band."]}, "run_times": ["HSE06 relaxation and search for lower electronic states in our DFT code, 3 runs (141 atoms): 17 to 19 s each on one H200.", "HSE06 in our DFT code: both charges' relaxations, the points of both curves, and the searches for lower electronic states (141 atoms): 124 s on one H200.", "HSE06 relaxation of the perfect supercell, and band edges in the primitive cell, in our DFT code (140 atoms): 13 s on one H200.", "HSE06 electron–phonon couplings with the band edges in our DFT code (141 atoms): 84 s on one H200.", "DD-r²SCAN in our DFT code: both charges' relaxations, the points of both curves, and the searches for lower electronic states (141 atoms): 159 s on one H200.", "DD-r²SCAN relaxation of the perfect supercell, and band edges in the primitive cell, in our DFT code (140 atoms): 17 s on one H200.", "HISS in our DFT code: both charges' relaxations, the points of both curves, and the searches for lower electronic states (141 atoms): 204 s on one H200.", "HISS relaxation of the perfect supercell, and band edges in the primitive cell, in our DFT code (140 atoms): 26 s on one H200.", "r²SCAN in our DFT code: both charges' relaxations, the points of both curves, and the searches for lower electronic states (141 atoms): 652 s on 32 vCPUs (AMD EPYC).", "r²SCAN relaxation of the perfect supercell, and band edges in the primitive cell, in our DFT code (140 atoms): 12 s on 32 vCPUs (AMD EPYC)."]}